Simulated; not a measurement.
{"formula": "Cs2OsO5", "space_group": "Fmm2", "property": "spin–orbit splittings at the band edges", "method": {"name": "r²SCAN with spin–orbit coupling", "program": "dft", "known_error": "In our tests on 11 semiconductors with no atom heavier than tellurium, r²SCAN's split-off energies were typically 5% under the measured ones (in Carrier and Wei, arXiv:cond-mat/0403409), while its gaps are usually too narrow, and its spin splittings have had only one test against measurement (Sakano et al., arXiv:1205.3005)."}, "notes": ["The bands, and so the gap, were made self-consistent with spin–orbit coupling, with no atom moved.", "Coordinates of k are in the reciprocal axes of the conventional cell.", "The remaining notes are on the crystal's structure and ground state.", "The gap in r²SCAN+rVV10 is typically 20 to 30% too narrow, by our tests."], "structure": {"cell": {"a": 8.793, "b": 10.019, "c": 8.343}, "sites": [["Cs", "8b", 0.25, 0.25, 0], ["Os", "4a", 0, 0, 0.2613], ["O", "4a", 0, 0, 0.4701], ["O", "8c", 0, 0.1806, 0.245], ["O", "8d", 0.1815, 0, 0.1692]], "relaxed_in": "r²SCAN+rVV10", "starting_structure": "a calculated one from the Alexandria database"}, "values": {"r²SCAN_gap_without_the_coupling_eV": 2.1, "r²SCAN_gap_with_the_coupling_eV": 2.02, "valence_top_at": "zone-boundary point k = (0, 1, 0)", "conduction_bottom_at": "near k = (0.12, 0, 1)", "valence_spin_splitting_meV": 0, "valence_spin_splitting_coefficient_α_eV_Å": "under 0.05", "conduction_spin_splitting_meV": 21, "conduction_spin_splitting_coefficient_α_eV_Å": 0.12}, "ground_state": {"method": "r²SCAN+rVV10", "program": "dft", "energy_above_hull_meV_per_atom": 32, "magnetic_order": "none"}, "notes_on_the_results": {"notes": ["Without the coupling, neither edge is a threefold level that lies clear of the other bands, so no split-off energy is given.", "Spins at the valence edge: the band's two branches lie within 1 meV of each other. Near the zone-boundary point k = (0, 1, 0) they have no splitting that is linear in k, or one with a coefficient under 0.05 eV Å. The fit gives about 0.035, which is too small to be resolved here.", "Spins at the conduction edge: the band's two branches lie 21 meV apart. The edge lies 0.089 Å⁻¹ from the zone-boundary point k = (0, 0, 1), where time reversal makes them meet, and 3.8 meV lower than the band there. Near that point they part by 2αk, with a linear coefficient α of 0.12 eV Å along [1 0 0] and next to nothing across it. The spins keep mostly to one axis, along [0 1 0]. Their component along it makes up 98% of their squared length, with each direction of k weighted by its splitting squared. Rashba's pattern makes up 37% of the spins' squared length, with the same weights.", "The remaining notes are on the crystal's structure and ground state.", "The crystal lies 32 meV per atom above another structure of this formula, one built by analogy with a form of K₂OsO₅, in space group P6_3/m."]}, "run_times": {"this_property": ["r²SCAN single point, 2 runs (8 atoms): 7 s (4×4×4 k-mesh) and 16 s (6×6×6 k-mesh) on 4 vCPUs (Intel Xeon).", "r²SCAN single point with band energies, 3 runs (8 atoms, 4×4×4 k-mesh): from 11 s (bands at 26 k-points) to 18 s (bands at 87 k-points) on 4 vCPUs (Intel Xeon), summing to 40 s.", "r²SCAN+SOC single point with band energies (8 atoms, 4×4×4 k-mesh, with a search for the band edges over many further k-points): 19 s on 16 vCPUs (AMD EPYC).", "Together these used 9.3 vCPU-minutes."]}}